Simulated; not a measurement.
{"formula": "La8CoRh2Ir", "space_group": "P2/m", "property": "Mössbauer parameters", "of": {"nucleus": "193Ir"}, "method": {"name": "r²SCAN", "program": "dft", "known_error": "These runs use's own PAW data, which differ from the ground state's."}, "notes": ["Spin–orbit coupling is left out, which can move the gradients at and beside Ir. In our tests it moved some heavy elements' by next to nothing, and Bi's in Bi₂Se₃ by over half.", "Where the asymmetry is near 1, the signs and Vzz's axis say little.", "The remaining notes are on the crystal's structure and ground state.", "r²SCAN puts the magnetic metals Cr, Fe and Co too low in energy beside many of their compounds, so one that has been made can seem unstable, most of all where that element is among its competing phases."], "values": {"sites": {"Ir": {"isomer_shift_mm_per_s": 3.68, "quadrupole_splitting_mm_per_s": 2.92, "Vzz_1e21_V_per_m2": 17.0, "asymmetry": 0.86, "Vzz_axis": "along b"}}}, "structure": {"cell": {"a": 6.774, "b": 8.473, "c": 6.813, "beta": 90.57}, "sites": [["La", "2m", 0.2855, 0, 0.6771], ["La", "2n", 0.2862, 0.5, 0.6733], ["La", "4o", 0.2062, 0.2401, 0.1697], ["Co", "1a", 0, 0, 0], ["Rh", "2l", 0.5, 0.2491, 0.5], ["Ir", "1b", 0, 0.5, 0]], "relaxed_in": "r²SCAN", "starting_structure": "a calculated one from the Alexandria database"}, "ground_state": {"method": "r²SCAN", "program": "dft", "energy_above_hull_meV_per_atom": 51, "magnetic_order": "none"}, "notes_on_the_results": {"notes": ["The parameters are for atoms at rest. Velocities are for the γ ray of 73 keV. The splitting has the sign of eQVzz, for the ground level's tabulated quadrupole moment Q of +751 mb (Stone, IAEA, INDC(NDS)-0833, 2021).", "By Löwdin's projections in the DFT code, Ir's d orbitals hold 8.09 electrons, and dxy + dx²−y² − (dxz + dyz)/2 − dz² is +0.02, with z along the axis of Vzz. These counts move charge from anions to cations, so they compare only between sites with like neighbours, and to about 0.03 electron. A positive imbalance makes Vzz more positive, but uneven p orbitals, which aren't counted, often outweigh it.", "The isomer shift is against Ir metal, from the density at the nucleus by a straight line that is fitted to the measured shifts of 7 sites. So few sites make the known error itself unsure, and five of them are complex ions, which we calculated in salts of our own choice."]}, "run_times": {"this_property": ["r²SCAN single point with electric field gradients (12 atoms, 490 k-points): 4.5 min on 4 vCPUs (Intel Xeon).", "r²SCAN single point with electric field gradients on a coarser k-mesh as a check (12 atoms, 240 k-points): 2.6 min on 4 vCPUs (Intel Xeon).", "r²SCAN single point (12 atoms, 240 k-points): 33 s on 16 vCPUs (AMD EPYC).", "Together these used 37 vCPU-minutes."]}}